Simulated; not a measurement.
{"formula": "NaMg2VF8", "space_group": "Cmmm", "property": "relaxed structure and formation energy", "method": {"name": "r²SCAN+U (U = 1 eV on V)", "program": "dft", "known_error": "On oxides and halides with a U in our tests, it missed measured formation enthalpies by 0.03 eV per atom and volumes by 1% on average. Its competing phases and elements may have used any of our builds. Put on one zero, their energies agreed within 0.13 meV per atom in nine of ten, but about one magnetic run in fifty ended in another state."}, "notes": ["A learned potential took the relaxation's first steps, and DFT finished it. No distortion of lower symmetry was looked for, except any that an order of spins or orbitals brings, so the crystal may be unstable against one.", "The hull is built from a list of measured and predicted phases of these elements, in the same method. Most of those were relaxed by a learned potential and then loosely by DFT, which in a few left the potential's cell as it was.", "The energies of the metals with a U, and of O₂, F₂ and Cl₂, each have a shift that is fitted to measured formation enthalpies.", "In our tests on fluorides of Cr and Co, the method favoured the metal's higher valence by about 0.2 eV per metal atom, which bears on the energy above the hull.", "A label such as F1 counts that element's sites, in the structure's order.", "The formation energy is relative to bcc Na, hcp Mg, V's fitted energy and F₂'s fitted energy.", "Our list of phases has no other structure of this formula, so none was compared.", "In our tests on five chlorides and bromides, the gap in r²SCAN with a U was up to 1.5 eV too narrow. We have tested no fluoride, whose gap may be several eV too narrow.", "r²SCAN+U can choose the wrong magnetic order, or give one to a crystal that really has none."], "caution": "Some of these results are doubtful; see the notes after them.", "values": {"formation_energy_eV_per_atom": -3.481, "energy_above_hull_meV_per_atom": 31, "band_gap_eV": 1.83, "gap_is_direct": false, "least_direct_gap_eV": 1.85, "density_g_per_cm3": 3.25, "volume_Å3_per_atom": 11.69, "magnetic_order": "ferromagnetic", "kind_of_order_is_decided_in_this_method": false, "net_moment_μB_per_formula_unit": 2.0, "dimensions_of_bonding": 3, "is_polar": false, "nearest_neighbours_Å": {"V–F": 1.91, "Mg–F": 1.96, "Na–F": 2.14}, "neighbours": {"Na": "6 F (2 at 2.14 and 4 at 2.23 Å) [NaF₆ octahedron, angles 74 to 106°]", "Mg": "6 F (2 at 1.96, 2 at 1.99 and 2 at 2.08 Å) [MgF₆ octahedron, angles 77 to 102°]", "V": "6 F (4 at 1.91 and 2 at 2.03 Å) [VF₆ octahedron]", "F1": "2 Mg at 1.96 Å and 1 Na at 2.14 Å", "F2": "1 V at 2.03 Å and 2 Mg at 2.08 Å", "F3": "1 V at 1.91 Å, 1 Mg at 1.99 Å and 1 Na at 2.23 Å"}, "shortest_distances_of_other_pairs_Å": {"Mg–Mg": 3.08, "Na–V": 3.13, "Na–Mg": 3.67, "Mg–V": 3.69}, "lowest_mixture_of_other_formulas": [{"formula": "MgF2", "space_group": "P4_2/mnm", "share_of_atoms": 0.5, "formation_energy_eV_per_atom": -3.849, "structure_is_from": "the Materials Project"}, {"formula": "NaVF4", "space_group": "P2_1/c", "share_of_atoms": 0.5, "formation_energy_eV_per_atom": -3.175}], "energy_above_that_mixture_meV_per_atom": 31}, "structure": {"cell": {"a": 6.656, "b": 6.729, "c": 6.264}, "sites": [["Na", "2a", 0, 0, 0], ["Mg", "4l", 0, 0.5, 0.2457], ["V", "2d", 0, 0, 0.5], ["F", "4i", 0, 0.3185, 0], ["F", "4j", 0, 0.3023, 0.5], ["F", "8o", 0.2023, 0, 0.283]], "relaxed_in": "r²SCAN+U (U = 1 eV on V)", "before_relaxation": {"source": "a calculated one from the Alexandria database", "space_group": "Cmmm", "cell": {"a": 6.762, "b": 6.825, "c": 6.391}, "sites": [["Na", "2a", 0, 0, 0], ["Mg", "4l", 0, 0.5, 0.2434], ["V", "2d", 0, 0, 0.5], ["F", "4i", 0, 0.319, 0], ["F", "4j", 0, 0.299, 0.5], ["F", "8o", 0.2049, 0, 0.2822]]}}, "notes_on_the_results": {"notes": ["The lowest orders that were compared lie within 1 meV per magnetic atom of each other, so in this method the crystal would order only below about 10 K, if at all, unless other pairs of spins couple more strongly.", "Through its 6 F, Na shares edges with 2 V, and corners with 8 Mg. Through its 6 F, Mg shares edges with 2 Mg, and corners with 4 Na and 4 V. Through its 6 F, V shares edges with 2 Na, and corners with 8 Mg.", "The magnetic order is undecided, since the lowest states are too close to rank with confidence.", "Occupations of the d shells' natural orbitals, out of 1 for each spin, with U = 1 eV on V: V, majority 0.99 × 2, 0.23, 0.16, 0.11 and minority 0.19, 0.15, 0.09, 0.07 × 2.", "The electrons with a U may settle in several states, and this is the lowest that a search found in this cell.", "The band gap is indirect, from the zone-boundary point k = (0, 1, 0.5) to Γ. Both edges of the gap belong to the majority spin. The least direct gap within one spin lies at the zone-boundary point k = (0, 1, 0). Here k is in the reciprocal axes of the conventional cell."]}, "run_times": {"relaxation_and_ground_state": ["The learned potential PET-OMat, first guess at the structure, which DFT may not use (12 atoms): 10 s on 4 vCPUs (Intel Xeon).", "r²SCAN+U single point, 13 runs: from 6 s (12 atoms, 72 k-points, light settings) to 31 s (12 atoms, 256 k-points, spin-polarised) on 4 vCPUs (Intel Xeon), summing to 3.4 min.", "r²SCAN+U single point (24 atoms, 128 k-points, spin-polarised): 16 s on 16 vCPUs (Intel Xeon).", "r²SCAN+U search for the lowest filling of the orbitals, 2 runs (12 atoms, 3×3×3 k-mesh, spin-polarised, light settings): 11 s to 2.9 min each on 4 vCPUs (Intel Xeon).", "r²SCAN+U relaxation (12 atoms, 72 k-points, spin-polarised, 6 steps): 9 s on 16 vCPUs (Intel Xeon).", "r²SCAN+U single point with band energies, 2 runs (12 atoms, 256 k-points, spin-polarised): 7 s (bands at 28 k-points) and 15 s (bands at 100 k-points) on 16 vCPUs (Intel Xeon).", "Together these used 39 vCPU-minutes."]}}